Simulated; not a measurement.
{"formula": "La3N2", "space_group": "P-3m1", "property": "orbital make-up of the electronic states", "method": {"name": "r²SCAN+rVV10, with Löwdin's projections of the states", "program": "our DFT code", "known_error": "In our tests on 61 crystals, our DFT code and VASP agreed within 0.05 eV on a centre and 1 point on a share nine times in ten, but another choice of orbitals often changes a share by 10 to 60% of itself, and typically moves a centre by 0.1 eV, or by 0.3 for an early metal's d and 0.7 for a metal's p."}, "notes": ["Our DFT code projects the states on free atoms' orbitals, made orthogonal by Löwdin's method, and our own script averages over energy, so counts and shares are approximate.", "A shell's centre is the mean energy of the middle 80% of its filled states, over all its element's atoms, and its marks are the means around their 10% and 90% points. Its count includes its share of the bonds, so a formally empty shell has one too.", "What a shell has below the lowest energy that is counted, as in the 2s bands of N, O and F, is left out, so its count can be short.", "Energies are from the Fermi level, and states are counted down to −12 eV. A shell may have gaps between its marks, so its centre is a mean and needn't be a level. Weight in a distant band can pull a mark far out, and the centre too.", "Densities of states are of both spins, and are converged to about 5%, except beside narrow peaks and in dips. Those at the Fermi level are averaged over about 0.1 eV, so beside a steep edge they take in its tail.", "The rest of the states lies in shells that aren't named, such as most elements' outer s, or in no orbital, as between the atoms. Most metals' empty p shells aren't projected on, so their neighbours' counts and shares take in part of that weight.", "The d shell of La is wide enough to take in part of the neighbours' states, so its weight in the filled states and at the Fermi level can be too high.", "The f shell of La is empty in the free atom, so its count is mixed in from other states, and its weight in the filled states and at the Fermi level depends much on the projection."], "caution": "The crystal's structure or ground state is in some doubt; see the notes after the results.", "structure": {"cell": {"a": 3.715, "c": 9.617}, "sites": [["La", "1a", 0, 0, 0], ["La", "2d", "1/3", "2/3", 0.3018], ["N", "2d", "1/3", "2/3", 0.8284]], "relaxed_in": "r²SCAN+rVV10", "starting_structure": "a calculated one from the Open Quantum Materials Database"}, "values": {"filled_shells": {"La 5d": {"electrons_per_atom": 1.7, "centre_eV": -2.3, "lower_mark_eV": -3.9, "upper_mark_eV": -0.3}, "La 4f": {"electrons_per_atom": 0.2, "centre_eV": -2.45, "lower_mark_eV": -3.7, "upper_mark_eV": -0.3}, "N 2p": {"electrons_per_atom": 3.9, "centre_eV": -3.2, "lower_mark_eV": -3.9, "upper_mark_eV": -2.5}}, "states_at_the_fermi_level_per_eV_per_atom": 0.47, "mean_states_per_eV_per_atom_in_ranges_from_the_fermi_level": {"−1.5 to 0 eV": 0.39, "−0.3 to 0 eV": 0.46, "0 to 0.3 eV": 0.65, "0 to 1.5 eV": 0.83}, "shares_at_the_fermi_level_percent": {"La 5d": 74, "La 4f": 10, "N 2p": 5, "the rest": 10}, "states_at_the_fermi_level_per_eV_per_atom_of_its_element": {"La 5d": 0.58, "La 4f": 0.08, "N 2p": 0.061}}, "ground_state": {"method": "r²SCAN+rVV10", "program": "our DFT code", "energy_above_hull_meV_per_atom": 3, "magnetic_order": "ferromagnetic", "kind_of_order_is_decided_in_this_method": false}, "notes_on_the_results": {"notes": ["Within 1.5 eV of the Fermi level the density of states, per eV and atom and averaged over about 0.1 eV, is highest (1.08) at the upper end of that range. Within 1.5 eV of the Fermi level it is lowest (0.065) at the lower end of that range.", "The remaining notes are on the crystal's structure and ground state.", "The magnetic order is undecided, since a rougher run with opposed spins, which are slight within the atomic spheres, ended near or below parallel spins and wasn't followed up. DFT often gives a metal weak moments that the real one lacks, so this one's may not be real."]}, "run_times": {"this_property": ["Our DFT code, r²SCAN+rVV10 single point with density of states (5 atoms, 484 k-points, 2,800-point k-mesh for the density of states, spin-polarised): 31 s on 16 vCPUs (AMD EPYC)."]}}